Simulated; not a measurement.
{"formula": "ScNiGa", "space_group": "Pnma", "property": "orbital make-up of the electronic states", "method": {"name": "r²SCAN, with Löwdin's projections of the states", "program": "our DFT code", "known_error": "In our tests on 61 crystals, our DFT code and VASP agreed within 0.05 eV on a centre and 1 point on a share nine times in ten, but another choice of orbitals often changes a share by 10 to 60% of itself, and typically moves a centre by 0.1 eV, or by 0.3 for an early metal's d and 0.7 for a metal's p."}, "notes": ["Our DFT code projects the states on free atoms' orbitals, made orthogonal by Löwdin's method, and our own script averages over energy, so counts and shares are approximate.", "A shell's centre is the mean energy of the middle 80% of its filled states, over all its element's atoms, and its marks are the means around their 10% and 90% points. Its count includes its share of the bonds, so a formally empty shell has one too.", "Energies are from the Fermi level, and states are counted down to −12 eV, or −17 for Sc 3d, Ga 4s and Ga 4p. A shell may have gaps between its marks, so its centre is a mean and needn't be a level. Weight in a distant band can pull a mark far out, and the centre too.", "Densities of states are of both spins, and are converged to about 5%, except beside narrow peaks and in dips. Those at the Fermi level are averaged over about 0.1 eV, so beside a steep edge they take in its tail.", "The rest of the states lies in shells that aren't named, such as most elements' outer s, or in no orbital, as between the atoms. Most metals' empty p shells aren't projected on, so their neighbours' counts and shares take in part of that weight.", "The d shell of Sc is wide enough to take in part of the neighbours' states, so its weight in the filled states and at the Fermi level can be too high."], "caution": "The crystal's structure or ground state is in some doubt; see the notes after the results.", "values": {"filled_shells": {"Sc 3d": {"electrons_per_atom": 1.8, "centre_eV": -2.05, "lower_mark_eV": -5.5, "upper_mark_eV": -0.3}, "Ni 3d": {"electrons_per_atom": 8.9, "centre_eV": -2.04, "lower_mark_eV": -3.0, "upper_mark_eV": -1.2}, "Ga 4s": {"electrons_per_atom": 1.3, "centre_eV": -6.84, "lower_mark_eV": -8.7, "upper_mark_eV": -2.9}, "Ga 4p": {"electrons_per_atom": 2.7, "centre_eV": -2.72, "lower_mark_eV": -5.6, "upper_mark_eV": -0.5}}, "states_at_the_fermi_level_per_eV_per_atom": 0.58, "mean_states_per_eV_per_atom_in_ranges_from_the_fermi_level": {"−1.5 to 0 eV": 0.65, "−0.3 to 0 eV": 0.56, "0 to 0.3 eV": 0.62, "0 to 1.5 eV": 0.65}, "shares_at_the_fermi_level_percent": {"Sc 3d": 36, "Ga 4p": 29, "Ni 3d": 24, "Ga 4s": 2, "the rest": 9}, "states_at_the_fermi_level_per_eV_per_atom_of_its_element": {"Sc 3d": 0.63, "Ni 3d": 0.42, "Ga 4s": 0.033, "Ga 4p": 0.5}}, "structure": {"cell": {"a": 6.308, "b": 4.135, "c": 7.144}, "sites": [["Sc", "4c", 0.0147, 0.25, 0.199], ["Ni", "4c", 0.2769, 0.25, 0.9027], ["Ga", "4c", 0.1794, 0.25, 0.5754]], "relaxed_in": "r²SCAN", "starting_structure": "a calculated one from the Open Quantum Materials Database"}, "ground_state": {"method": "r²SCAN", "program": "our DFT code", "energy_above_hull_meV_per_atom": 0, "magnetic_order": "none"}, "notes_on_the_results": {"notes": ["Within 1.5 eV of the Fermi level the density of states, per eV and atom and averaged over about 0.1 eV, is highest (1.12) at the lower end of that range. Within 1.5 eV of the Fermi level it is lowest (0.49) at +0.75 eV.", "The remaining notes are on the crystal's structure and ground state.", "Learned potentials relaxed some other structures of this formula and put them higher, and DFT didn't calculate them, so one may still be lower."]}, "run_times": {"this_property": ["Our DFT code, r²SCAN single point with density of states (12 atoms, 270 k-points, 1,584-point k-mesh for the density of states): 51 s on 16 vCPUs (AMD EPYC)."]}}